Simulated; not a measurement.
{"formula": "Ba3Al2N4", "space_group": "Pnna", "property": "pair of antisites", "of": {"defect": "Al and Ba on each other's sites", "ends_as": "another defect, in which an exchanged atom lies far from the site that it was given", "charge": 0}, "method": {"name": "r²SCAN supercell, relaxed in a fixed cell", "program": "dft", "known_error": "It wasn't checked against measurement; in our tests larger cells changed it by up to 0.52 eV, and may change it by more where the two atoms aren't neighbours or leave their sites."}, "notes": ["Two nearby atoms of unlike elements, from among Al and Ba, were exchanged in a supercell of 72 atoms that repeats every 11.8 Å, and all atoms were relaxed in the fixed cell.", "Only the neutral defect was calculated, though in a crystal with a gap a charged one may cost less.", "An element's sites are numbered in the order in which the structure lists them.", "The remaining notes are on the crystal's structure and ground state.", "The gap in r²SCAN is typically 20 to 30% too narrow, by our tests."], "structure": {"cell": {"a": 6.208, "b": 10.192, "c": 10.07}, "sites": [["Ba", "4c", 0.25, 0, 0.0925], ["Ba", "8e", 0.1174, 0.156, 0.4144], ["Al", "4c", 0.25, 0, 0.7682], ["Al", "4d", 0.6736, 0.25, 0.25], ["N", "8e", 0.0354, 0.0991, 0.6721], ["N", "8e", 0.1436, 0.6452, 0.633]], "relaxed_in": "r²SCAN", "starting_structure": "a calculated one from the Materials Project"}, "values": {"energy_to_exchange_two_nearby_atoms_eV": 4.52}, "ground_state": {"method": "r²SCAN", "program": "dft", "energy_above_hull_meV_per_atom": 0, "magnetic_order": "none"}, "notes_on_the_results": {"notes": ["The cheapest pair is Al2–Ba1 (4.31 Å), whose exchange takes 4.52 eV.", "The exchanged Al ends 1.2 Å from the site that it was given, so the energy is that of what the swap turns into, and not of a plain pair of antisites. The distances that shorten by 0.4 Å or more, to under 3.6 Å, are 1 Ba–Ba from 3.95 to 3.52 Å, 1 Al–Ba from 3.62 to 3.10 Å, 3 Al–N from 2.82 to 1.84 Å, 1 Ba–N from 4.26 to 2.95 Å, 1 Al–Al from 3.27 to 2.50 Å, 3 Al–Ba from 3.97 to 3.55 Å and 9 more, which may include new bonds. In all, 1 Al and 4 N move by 0.7 to 1.2 Å.", "The crystal's gap in r²SCAN is 2.03 eV, and the swap leaves no level deep in it, and no free electrons or holes.", "One Ba lies 6.2 Å away, about as far as the supercell reaches, yet its bond to one N, which is 4.1 Å from the defect, goes from 2.89 to 3.08 Å. So the distortion may be that of the defect and its copies together, and a lone one's may differ. A learned potential (PET-OMat) gave DFT its first guesses, and found no other low minimum by pushing the atoms around this pair, leaving aside any in which it goes back. Also relaxed: Al2–Ba2 (3.53 Å), 0.23 eV higher; Al2–Ba2 (3.35 Å), 0.27 eV higher; Al1–Ba2 (3.33 Å), 0.61 eV higher. Further pairs were relaxed only with that potential, which puts Al2–Ba1 (3.99 Å), Al1–Ba1 (3.41 Å) and Al1–Ba1 (3.27 Å) higher, though it can misrank them."]}, "run_times": {"this_property": ["The learned potential PET-OMat, relaxations of a supercell with an antisite pair (72 atoms, 7 defect positions): 76 s on 16 vCPUs (AMD EPYC).", "r²SCAN relaxation in a fixed cell, 5 runs (72 atoms, 4 k-points): from 20 s (6 steps) to 37 s (8 steps) on 16 vCPUs (AMD EPYC), summing to 2.1 min.", "r²SCAN single point, 9 runs (72 atoms): from 20 s (4 k-points, spin-polarised) to 43 s (16 k-points) on 16 vCPUs (AMD EPYC), summing to 3.8 min.", "r²SCAN single point, 2 runs (36 atoms): 16 s (8 k-points) and 30 s (32 k-points) on 4 vCPUs (AMD EPYC).", "Together these used 1.9 vCPU-hours.", "Its runs, timed or not, include those on the perfect crystal."]}}